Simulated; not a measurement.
{"material": "amorphous Al₅₆B₃₃Si₁₁ oxide", "family": "silicate glasses and oxynitrides", "design": {"base": "Al", "second": "Si", "second_percent": 11, "third": "B", "third_percent": 33, "fourth": null, "fourth_percent": 0, "nitrogen": 0}, "nominal_atomic_percent": {"Al": 21.92, "B": 12.92, "O": 60.86, "Si": 4.31}, "method": "One cell of this glass, which learned potentials quenched from the melt and DFT then relaxed. One cell's values scatter about the glass's. Springs kept the hot anions from pairing. So fast a quench leaves more disorder than a real glass has, and the composition may really crystallise or unmix. VASP then calculated the cells in r²SCAN+rVV10 at one k-point, without spin. A cell counts as relaxed if no force is over 0.15 eV/Å. A learned potential proposes how the ions follow a strain or a field, and directions in which it slides are pinned. That can leave one cell's modulus a fifth too high. The moduli are Voigt's averages, an upper bound. Neighbours are counted within 1.32 times the cation's usual distance to its three nearest anions, and their means are over the cations. The mean bond length averages each kind of bond's median. The formation energy is from the elements' crystals and molecules, whose runs had their own cutoff and k-meshes, with no correction. The electrons' responses are plain r²SCAN's. The spectrum is of independent electrons on a finer mesh, with the empty bands raised by HSE06's shift. Tauc's line is fitted where α is 30,000 to 200,000 per cm, and no gap is given where it ends well below the cells' lowest transitions. The index is at 633 nm, from ε∞ in a finite field, with that spectrum's dispersion.", "check_against_measurements": {"summary": "Against measurements on dense films and bulk glasses of oxides and oxynitrides, this method's mean error, and its root-mean-square error in a change, were: density 1% low and 5% (45 cases); Young's modulus 18% low and 21% (29 cases); index 1% high and 3% (34 cases); dielectric constant κ 3% low and 37% (76 cases); Tauc gap 13% low and 23% (31 cases, and 1 with no value). Over amorphous materials of all sorts, they were 1% high and 2% for 50 bond lengths, and 1% high and 13% for 53 coordination numbers. No formation energy or thermal conductivity was compared.", "properties": {"density": {"bar": "met", "least_change_taken_as_resolved": "12%"}, "Young's modulus": {"bar": "missed, with an error in a change of 21% (23% among films), against a bar of 11% and 64% for predicting no change", "least_change_taken_as_resolved": "26%"}, "refractive index": {"bar": "missed, with an error in a change of 4.1% among films, against a bar of 3.5% and 19% for predicting no change", "least_change_taken_as_resolved": "7%"}, "dielectric constant κ": {"bar": "missed, with an error in a change of 37% (45% among films), against a bar of 15% and 90% for predicting no change", "least_change_taken_as_resolved": "57%"}, "Tauc gap": {"bar": "missed, with an error in a change of 23%, against a bar of 9% and 39% for predicting no change", "least_change_taken_as_resolved": "26%"}, "mean bond length": {"bar": "missed, with an error in a change of 2.7% among films, against a bar of 2% and 22% for predicting no change", "least_change_taken_as_resolved": "4%"}, "mean coordination number": {"bar": "missed, with an error in a change of 13% (15% among films), against a bar of 10% and 69% for predicting no change", "least_change_taken_as_resolved": "17%"}}}, "atoms_in_the_cell": {"Al": 22, "B": 12, "O": 61, "Si": 5}, "density_g_per_cm3": 2.62, "youngs_modulus_gpa": 107.472, "mean_coordination": 4.077, "mean_bond_length_angstrom": 1.696, "formation_energy_ev_per_atom": -2.937, "bulk_modulus_gpa": 78.885, "shear_modulus_gpa": 42.214, "failures": [], "structure_from_the_learned_potential": {"cubic_cell_side_angstrom": 10.523, "positions_angstrom": {"Al": [[6.193, 9.094, 3.862], [0.389, 6.904, 2.64], [2.389, 4.541, 2.279], [4.303, 0.192, 5.58], [5.737, 4.069, 5.934], [7.853, 2.133, 1.879], [8.916, 9.045, 8.425], [4.16, 5.648, 7.728], [4.758, 8.086, 6.56], [5.615, 4.325, 2.337], [5.945, 5.665, 10.514], [8.357, 4.465, 0.077], [1.004, 1.77, 9.117], [8.836, 4.677, 6.184], [1.325, 1.486, 3.688], [7.213, 6.241, 7.81], [10.302, 3.696, 2.984], [9.801, 7.454, 10.488], [1.254, 9.292, 1.798], [9.356, 0.176, 3.922], [6.063, 0.12, 8.187], [9.926, 2.371, 5.5]], "B": [[8.804, 10.492, 6.723], [6.548, 8.388, 9.643], [1.832, 7.191, 6.691], [5.101, 2.932, 8.684], [10.256, 6.667, 7.73], [4.162, 5.158, 4.494], [8.599, 8.247, 3.007], [1.863, 4.129, 8.282], [5.739, 7.501, 1.532], [3.124, 5.475, 10.055], [9.288, 2.624, 8.395], [4.208, 2.741, 0.618]], "O": [[0.945, 6.283, 7.255], [10.074, 10.195, 2.09], [8.046, 9.174, 3.91], [3.159, 7.255, 7.036], [1.47, 1.477, 0.208], [6.26, 7.514, 0.168], [2.276, 3.726, 7.034], [2.136, 0.408, 2.538], [2.459, 9.611, 0.551], [0.666, 5.234, 2.628], [1.186, 2.013, 5.488], [4.539, 3.271, 9.921], [5.423, 6.183, 1.771], [4.068, 3.631, 1.681], [3.154, 5.37, 3.667], [8.941, 0.839, 5.67], [10.148, 7.597, 8.722], [9.322, 9.323, 10.134], [7.948, 0.735, 0.833], [0.531, 10.224, 4.464], [7.766, 10.481, 7.669], [7.124, 5.329, 9.272], [10.1, 1.869, 3.68], [9.188, 5.944, 0.362], [4.232, 5.184, 5.88], [6.724, 4.299, 0.927], [6.25, 2.59, 2.695], [6.434, 2.52, 5.403], [9.1, 6.12, 7.23], [8.705, 3.254, 9.399], [7.514, 7.932, 8.7], [6.006, 9.581, 9.567], [9.402, 7.283, 3.423], [3.055, 9.672, 5.027], [1.237, 7.969, 5.771], [2.163, 1.247, 7.901], [9.327, 3.179, 7.05], [5.598, 0.284, 4.29], [3.724, 1.808, 5.794], [1.565, 8.216, 3.248], [2.63, 5.201, 8.731], [7.149, 5.052, 6.364], [5.511, 8.1, 5.04], [5.537, 6.839, 7.541], [4.965, 9.858, 6.996], [2.473, 5.309, 0.651], [5.401, 4.627, 4.076], [9.93, 1.42, 8.497], [9.627, 9.442, 6.891], [0.512, 7.8, 1.117], [0.989, 3.54, 9.058], [4.382, 5.948, 9.739], [5.622, 1.742, 8.423], [5.064, 3.947, 7.736], [5.708, 8.576, 2.288], [1.561, 3.049, 2.869], [8.308, 8.501, 1.661], [9.026, 3.426, 1.716], [7.862, 1.109, 3.409], [4.033, 1.4, 0.795], [9.593, 4.032, 4.734]], "Si": [[2.61, 0.639, 0.94], [8.837, 9.959, 1.028], [2.38, 2.158, 6.61], [1.632, 9.061, 4.666], [6.483, 1.684, 4.059]]}}, "structure_relaxed_by_dft": {"cubic_cell_side_angstrom": 10.525, "positions_angstrom": {"Al": [[6.189, 9.097, 3.873], [0.384, 6.901, 2.649], [2.387, 4.545, 2.287], [4.306, 0.206, 5.587], [5.737, 4.07, 5.937], [7.843, 2.143, 1.861], [8.928, 9.036, 8.424], [4.174, 5.654, 7.738], [4.777, 8.093, 6.593], [5.616, 4.324, 2.347], [5.951, 5.657, 10.522], [8.36, 4.459, 0.067], [0.996, 1.785, 9.115], [8.833, 4.67, 6.177], [1.328, 1.483, 3.688], [7.229, 6.233, 7.821], [10.31, 3.688, 2.978], [9.812, 7.448, 10.484], [1.25, 9.293, 1.8], [9.353, 0.18, 3.912], [6.07, 0.124, 8.194], [9.928, 2.368, 5.494]], "B": [[8.813, 10.492, 6.719], [6.558, 8.379, 9.647], [1.854, 7.206, 6.71], [5.116, 2.936, 8.686], [10.271, 6.657, 7.731], [4.161, 5.171, 4.501], [8.589, 8.245, 3.007], [1.838, 4.147, 8.261], [5.73, 7.494, 1.54], [3.123, 5.466, 10.06], [9.275, 2.614, 8.391], [4.213, 2.743, 0.623]], "O": [[0.961, 6.284, 7.248], [10.07, 10.193, 2.089], [8.039, 9.18, 3.911], [3.181, 7.263, 7.06], [1.452, 1.498, 0.208], [6.256, 7.507, 0.173], [2.238, 3.743, 7.007], [2.12, 0.404, 2.529], [2.439, 9.619, 0.534], [0.668, 5.232, 2.643], [1.186, 1.993, 5.489], [4.554, 3.271, 9.927], [5.423, 6.17, 1.773], [4.071, 3.634, 1.688], [3.154, 5.381, 3.669], [8.943, 0.841, 5.666], [10.165, 7.591, 8.722], [9.324, 9.313, 10.135], [7.947, 0.739, 0.824], [0.514, 10.227, 4.457], [7.765, 10.462, 7.663], [7.128, 5.316, 9.281], [10.108, 1.874, 3.679], [9.203, 5.933, 0.342], [4.234, 5.195, 5.89], [6.733, 4.289, 0.937], [6.244, 2.59, 2.695], [6.443, 2.526, 5.403], [9.114, 6.103, 7.235], [8.686, 3.229, 9.402], [7.535, 7.914, 8.711], [6.027, 9.58, 9.567], [9.39, 7.275, 3.42], [3.047, 9.725, 5.0], [1.264, 8.004, 5.803], [2.179, 1.282, 7.915], [9.318, 3.175, 7.044], [5.605, 0.284, 4.301], [3.739, 1.83, 5.798], [1.556, 8.217, 3.259], [2.642, 5.185, 8.728], [7.149, 5.056, 6.369], [5.513, 8.113, 5.065], [5.556, 6.841, 7.562], [4.961, 9.87, 7.007], [2.461, 5.303, 0.652], [5.405, 4.629, 4.085], [9.933, 1.41, 8.484], [9.644, 9.443, 6.892], [0.504, 7.8, 1.128], [0.954, 3.557, 9.034], [4.386, 5.939, 9.748], [5.646, 1.749, 8.426], [5.064, 3.947, 7.731], [5.691, 8.566, 2.306], [1.573, 3.044, 2.871], [8.303, 8.504, 1.658], [9.034, 3.425, 1.712], [7.867, 1.117, 3.399], [4.017, 1.402, 0.796], [9.595, 4.031, 4.729]], "Si": [[2.592, 0.646, 0.93], [8.833, 9.96, 1.021], [2.381, 2.172, 6.602], [1.628, 9.077, 4.671], [6.487, 1.684, 4.059]]}}, "run_times": ["melt and quench on the learned potential PET-MAD-S 1.6 (with VASP's single points, to correct its pressure), 6 runs (97 to 102 atoms): 5,302 to 7,039 s each on 4 vCPUs (AMD EPYC, Intel Xeon).", "r²SCAN+rVV10 relaxation in VASP, 6 runs (97 to 102 atoms): 170 to 451 s each on 16 vCPUs (AMD EPYC, Intel Xeon).", "r²SCAN response to a field in VASP, 4 runs (97 to 102 atoms): 790 to 997 s each on 16 vCPUs (AMD EPYC).", "r²SCAN+rVV10 force constants in VASP, 4 runs (97 to 102 atoms): 349 to 2,492 s each on 16 vCPUs (AMD EPYC, Intel Xeon).", "r²SCAN+rVV10 elastic constants in VASP, 4 runs (97 to 102 atoms): 614 to 1,109 s each on 16 vCPUs (AMD EPYC).", "HSE06 levels in VASP, 4 runs (97 to 102 atoms): 122 to 166 s each on 16 vCPUs (AMD EPYC).", "r²SCAN optical spectrum in VASP, 4 runs (97 to 102 atoms): 330 to 763 s each on 16 vCPUs (AMD EPYC).", "r²SCAN+rVV10 elastic constants in VASP, with no result, 2 runs: 773 to 1,270 s each on 16 vCPUs (AMD EPYC, Intel Xeon)."]}